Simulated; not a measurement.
{"series": "Films of YSn3 (space group Pm-3m) with diffuse faces", "what_changes": "the face and the current's direction", "about": "These values are gathered from the members' own records, and the series may have further members that aren't given here. A pair of members is compared in the methods that have both. The methods disagree on it if two put it in opposite orders, each by more than any stated margin, and it's otherwise too close to tell if one is within that margin. Signs are counted likewise. A percentage is null where the mean size is within the margin. Agreement between methods doesn't show that they're right.", "quantities": [{"quantity": "the resistivity at 10 nm and 295 K, in µΩ cm", "methods_and_checks": ["Plane-wave PAW DFT, on perfect crystals, each at its functional's own 0 K lattice. Each film or square line is a flawless single crystal at 295 K, with the bulk's bands, and with walls that are assumed to scatter every electron diffusely. Grain boundaries, liners, surface states and confinement are left out, so the narrowest widths only show that model's limit. It's solved in the relaxation-time approximation, in which each state takes the transport time of the nearest patch of the Fermi surface in the bulk's full Boltzmann solution for scattering by phonons. A mean is over 192 evenly spread orientations, as for long grains in series. This model passed its lab check on elemental metals' films. With diffuse faces the main method differed from 16 measured rises in resistivity of thin single-crystal films, of 6 elemental metals and nearly all from one laboratory, by 39% on average (12 too low), where our limit for passing is 50%, and gave about half of the one magnet's. It differed from 12 less certain values by a factor of 1.5 on average. An earlier study of this model missed a stricter limit on more films. Lines are unchecked. No compound has a firm check. The indices count a conventional cell whose a, b and c are 4.70, 4.70 and 4.70 Å. In r²SCAN, PBEsol, RPBE and r²SCAN with spin–orbit coupling the program warned that its phonons hadn't converged with their meshes."], "members": [{"member": "(001), with the current along [100]", "r²SCAN": 32.8, "PBEsol": 26.3, "RPBE": 31.1, "r²SCAN with spin–orbit coupling": 38.6}, {"member": "(001), with the current at right angles to [100]", "r²SCAN": 32.8, "PBEsol": 26.3, "RPBE": 31.1, "r²SCAN with spin–orbit coupling": 38.6}, {"member": "(110), with the current along [001]", "r²SCAN": 32.6, "PBEsol": 26.0, "RPBE": 30.9, "r²SCAN with spin–orbit coupling": 38.5}, {"member": "(110), with the current at right angles to [001]", "r²SCAN": 31.4, "PBEsol": 24.8, "RPBE": 29.7, "r²SCAN with spin–orbit coupling": 37.4}, {"member": "(111), with the current along [10-1]", "r²SCAN": 31.8, "PBEsol": 25.2, "RPBE": 30.1, "r²SCAN with spin–orbit coupling": 37.6}, {"member": "(111), with the current at right angles to [10-1]", "r²SCAN": 31.8, "PBEsol": 25.2, "RPBE": 30.1, "r²SCAN with spin–orbit coupling": 37.6}], "agreement": {"margin": 0.3, "all methods": {"on_each_member's_sign": {"agree": 6, "disagree": 0}, "on_each_pair's_order": {"agree": 9, "disagree": 0, "too_close_to_tell": 6}}, "PBEsol against r²SCAN": {"on_each_member's_sign": {"agree": 6, "disagree": 0}, "on_each_pair's_order": {"agree": 11, "disagree": 0, "too_close_to_tell": 4}, "mean_difference": -6.57, "mean_absolute_difference_as_percent_of_the_mean_size": 20.4, "mean_absolute_difference_in_changes_between_members_as_percent_of_their_mean_size": 7.4}, "RPBE against r²SCAN": {"on_each_member's_sign": {"agree": 6, "disagree": 0}, "on_each_pair's_order": {"agree": 11, "disagree": 0, "too_close_to_tell": 4}, "mean_difference": -1.7, "mean_absolute_difference_as_percent_of_the_mean_size": 5.3, "mean_absolute_difference_in_changes_between_members_as_percent_of_their_mean_size": 0.0}, "r²SCAN with spin–orbit coupling against r²SCAN": {"on_each_member's_sign": {"agree": 6, "disagree": 0}, "on_each_pair's_order": {"agree": 9, "disagree": 0, "too_close_to_tell": 6}, "mean_difference": 5.85, "mean_absolute_difference_as_percent_of_the_mean_size": 18.2, "mean_absolute_difference_in_changes_between_members_as_percent_of_their_mean_size": 12.0}}}]}